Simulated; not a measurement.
{"series": "A radical breaks one of a surface atom's bonds (the surface: Ge(100)-(2×1), with one Br on each dimer atom; the site: 1; the bond: to *Ge (a back bond); the atom's end groups: Br₃; the atom's bonds to the solid: 1; the atom that the radical attacks: the reacting one; the earlier steps: 2 × Br₂)", "what_changes": "the etchant", "about": "These values are gathered from the members' own records, and the series may have further members that aren't given here. A pair of members is compared in the methods that have both. The methods disagree on it if two put it in opposite orders, each by more than any stated margin, and it's otherwise too close to tell if one is within that margin. Signs are counted likewise. A percentage is null where the mean size is within the margin. Agreement between methods doesn't show that they're right.", "quantities": [{"quantity": "the barrier from the lowest earlier minimum on the surface to the saddle, in eV", "methods_and_checks": ["Plane-wave PAW DFT on slabs in the DFT code, with no zero-point terms. A learned potential proposed the structures, r²SCAN+rVV10 converged them, and any other method is a single point on those. For five abstractions of H from silanes and germane by H or Br atoms in the gas, whose measured activation energies are 0.03 to 0.22 eV, r²SCAN+rVV10 and HSE06-D3(BJ) gave no barrier, and CCSD(T) on r²SCAN+rVV10's paths was 67% too low, so all missed our mark. The highest step of one atom's removal didn't predict the measured activation energies of eight whole etches of Si and SiO₂, and missed our mark. Three of those, all by halogens or their atoms, had a stage for which no path to a stable product was found, and the other five were off by 0.8 eV on average (about 80%). RPBE has no dispersion term, so can put a state that dispersion binds, as it does a large adsorbed molecule, far too high. The methods' agreement is therefore also counted without it. A value “on a cluster” is a hybrid's on the slab, corrected to the named method on a cluster that is cut from it, and so isn't independent of that hybrid's."], "members": [{"member": "Br", "note": "Its own record lists a doubt. Earlier steps left its group in a pit, and the value includes the relief of any strain there. Its layer is crowded, and the value includes that strain or its relief. Its path was found by leading the etchant in along one line, and a free one may react elsewhere first.", "r²SCAN+rVV10": 0.5, "HSE06-D3(BJ)": 0.6, "rev-vdW-DF2": 0.35, "RPBE": 0.47, "ωB97M-V on a cluster": 0.7}, {"member": "Cl", "note": "Its own record lists a doubt. Earlier steps left its group in a pit, and the value includes the relief of any strain there. Its layer is crowded, and the value includes that strain or its relief. Its path was found by leading the etchant in along one line, and a free one may react elsewhere first.", "r²SCAN+rVV10": 0.41, "HSE06-D3(BJ)": 0.49, "rev-vdW-DF2": 0.29, "RPBE": 0.43, "ωB97M-V on a cluster": 0.55}, {"member": "F", "note": "Its own record lists a doubt. Earlier steps left its group in a pit, and the value includes the relief of any strain there. Its layer is crowded, and the value includes that strain or its relief.", "r²SCAN+rVV10": 0.06, "HSE06-D3(BJ)": 0.12, "rev-vdW-DF2": 0.0, "RPBE": 0.08, "ωB97M-V on a cluster": 0.08}], "agreement": {"margin": 0.03, "all methods but RPBE and ωB97M-V on a cluster": {"on_each_member's_sign": {"agree": 2, "disagree": 0, "too_close_to_tell": 1}, "on_each_pair's_order": {"agree": 3, "disagree": 0}}, "all methods": {"on_each_member's_sign": {"agree": 2, "disagree": 0, "too_close_to_tell": 1}, "on_each_pair's_order": {"agree": 3, "disagree": 0}}, "HSE06-D3(BJ) against r²SCAN+rVV10": {"on_each_member's_sign": {"agree": 3, "disagree": 0}, "on_each_pair's_order": {"agree": 3, "disagree": 0}, "mean_difference": 0.08, "mean_absolute_difference_as_percent_of_the_mean_size": 24.7, "mean_absolute_difference_in_changes_between_members_as_percent_of_their_mean_size": 9.1}, "rev-vdW-DF2 against r²SCAN+rVV10": {"on_each_member's_sign": {"agree": 2, "disagree": 0, "too_close_to_tell": 1}, "on_each_pair's_order": {"agree": 3, "disagree": 0}, "mean_difference": -0.11, "mean_absolute_difference_as_percent_of_the_mean_size": 34.0, "mean_absolute_difference_in_changes_between_members_as_percent_of_their_mean_size": 20.5}, "RPBE against r²SCAN+rVV10": {"on_each_member's_sign": {"agree": 3, "disagree": 0}, "on_each_pair's_order": {"agree": 3, "disagree": 0}, "mean_difference": 0.00333, "mean_absolute_difference_as_percent_of_the_mean_size": 7.2, "mean_absolute_difference_in_changes_between_members_as_percent_of_their_mean_size": 11.4}, "ωB97M-V on a cluster against r²SCAN+rVV10": {"on_each_member's_sign": {"agree": 3, "disagree": 0}, "on_each_pair's_order": {"agree": 3, "disagree": 0}, "mean_difference": 0.12, "mean_absolute_difference_as_percent_of_the_mean_size": 37.1, "mean_absolute_difference_in_changes_between_members_as_percent_of_their_mean_size": 40.9}}}, {"quantity": "the largest rise on the whole way from the reactants to the products, any desorption included, in eV", "methods_and_checks": ["Plane-wave PAW DFT on slabs in the DFT code, with no zero-point terms. A learned potential proposed the structures, r²SCAN+rVV10 converged them, and any other method is a single point on those. For five abstractions of H from silanes and germane by H or Br atoms in the gas, whose measured activation energies are 0.03 to 0.22 eV, r²SCAN+rVV10 and HSE06-D3(BJ) gave no barrier, and CCSD(T) on r²SCAN+rVV10's paths was 67% too low, so all missed our mark. The highest step of one atom's removal didn't predict the measured activation energies of eight whole etches of Si and SiO₂, and missed our mark. Three of those, all by halogens or their atoms, had a stage for which no path to a stable product was found, and the other five were off by 0.8 eV on average (about 80%). RPBE has no dispersion term, so can put a state that dispersion binds, as it does a large adsorbed molecule, far too high. The methods' agreement is therefore also counted without it. A value “on a cluster” is a hybrid's on the slab, corrected to the named method on a cluster that is cut from it, and so isn't independent of that hybrid's."], "members": [{"member": "Br", "note": "Its own record lists a doubt. Earlier steps left its group in a pit, and the value includes the relief of any strain there. Its layer is crowded, and the value includes that strain or its relief. Its path was found by leading the etchant in along one line, and a free one may react elsewhere first.", "r²SCAN+rVV10": 0.5, "HSE06-D3(BJ)": 0.6, "rev-vdW-DF2": 0.35, "RPBE": 0.47, "ωB97M-V on a cluster": 0.7}, {"member": "Cl", "note": "Its own record lists a doubt. Earlier steps left its group in a pit, and the value includes the relief of any strain there. Its layer is crowded, and the value includes that strain or its relief. Its path was found by leading the etchant in along one line, and a free one may react elsewhere first.", "r²SCAN+rVV10": 0.43, "HSE06-D3(BJ)": 0.58, "rev-vdW-DF2": 0.38, "RPBE": 0.43, "ωB97M-V on a cluster": 0.55}, {"member": "F", "note": "Its own record lists a doubt. Earlier steps left its group in a pit, and the value includes the relief of any strain there. Its layer is crowded, and the value includes that strain or its relief.", "r²SCAN+rVV10": 0.41, "HSE06-D3(BJ)": 0.56, "rev-vdW-DF2": 0.36, "RPBE": 0.08, "ωB97M-V on a cluster": 0.53}], "agreement": {"margin": 0.03, "all methods but RPBE and ωB97M-V on a cluster": {"on_each_member's_sign": {"agree": 3, "disagree": 0}, "on_each_pair's_order": {"agree": 0, "disagree": 0, "too_close_to_tell": 3}}, "all methods": {"on_each_member's_sign": {"agree": 3, "disagree": 0}, "on_each_pair's_order": {"agree": 0, "disagree": 0, "too_close_to_tell": 3}}, "HSE06-D3(BJ) against r²SCAN+rVV10": {"on_each_member's_sign": {"agree": 3, "disagree": 0}, "on_each_pair's_order": {"agree": 1, "disagree": 0, "too_close_to_tell": 2}, "mean_difference": 0.133, "mean_absolute_difference_as_percent_of_the_mean_size": 29.9, "mean_absolute_difference_in_changes_between_members_as_percent_of_their_mean_size": 55.6}, "rev-vdW-DF2 against r²SCAN+rVV10": {"on_each_member's_sign": {"agree": 3, "disagree": 0}, "on_each_pair's_order": {"agree": 0, "disagree": 0, "too_close_to_tell": 3}, "mean_difference": -0.0833, "mean_absolute_difference_as_percent_of_the_mean_size": 18.7, "mean_absolute_difference_in_changes_between_members_as_percent_of_their_mean_size": 111.1}, "RPBE against r²SCAN+rVV10": {"on_each_member's_sign": {"agree": 3, "disagree": 0}, "on_each_pair's_order": {"agree": 2, "disagree": 0, "too_close_to_tell": 1}, "mean_difference": -0.12, "mean_absolute_difference_as_percent_of_the_mean_size": 26.9, "mean_absolute_difference_in_changes_between_members_as_percent_of_their_mean_size": 366.7}, "ωB97M-V on a cluster against r²SCAN+rVV10": {"on_each_member's_sign": {"agree": 3, "disagree": 0}, "on_each_pair's_order": {"agree": 2, "disagree": 0, "too_close_to_tell": 1}, "mean_difference": 0.147, "mean_absolute_difference_as_percent_of_the_mean_size": 32.8, "mean_absolute_difference_in_changes_between_members_as_percent_of_their_mean_size": 88.9}}}, {"quantity": "the saddle's energy from the gas, in eV", "methods_and_checks": ["Plane-wave PAW DFT on slabs in the DFT code, with no zero-point terms. A learned potential proposed the structures, r²SCAN+rVV10 converged them, and any other method is a single point on those. For five abstractions of H from silanes and germane by H or Br atoms in the gas, whose measured activation energies are 0.03 to 0.22 eV, r²SCAN+rVV10 and HSE06-D3(BJ) gave no barrier, and CCSD(T) on r²SCAN+rVV10's paths was 67% too low, so all missed our mark. The highest step of one atom's removal didn't predict the measured activation energies of eight whole etches of Si and SiO₂, and missed our mark. Three of those, all by halogens or their atoms, had a stage for which no path to a stable product was found, and the other five were off by 0.8 eV on average (about 80%). RPBE has no dispersion term, so can put a state that dispersion binds, as it does a large adsorbed molecule, far too high. The methods' agreement is therefore also counted without it. A value “on a cluster” is a hybrid's on the slab, corrected to the named method on a cluster that is cut from it, and so isn't independent of that hybrid's."], "members": [{"member": "Br", "note": "Its own record lists a doubt. Earlier steps left its group in a pit, and the value includes the relief of any strain there. Its layer is crowded, and the value includes that strain or its relief. Its path was found by leading the etchant in along one line, and a free one may react elsewhere first.", "r²SCAN+rVV10": 0.0, "HSE06-D3(BJ)": 0.16, "rev-vdW-DF2": -0.25, "RPBE": 0.21, "ωB97M-V on a cluster": 0.42}, {"member": "Cl", "note": "Its own record lists a doubt. Earlier steps left its group in a pit, and the value includes the relief of any strain there. Its layer is crowded, and the value includes that strain or its relief. Its path was found by leading the etchant in along one line, and a free one may react elsewhere first.", "r²SCAN+rVV10": -0.2, "HSE06-D3(BJ)": -0.02, "rev-vdW-DF2": -0.47, "RPBE": 0.01, "ωB97M-V on a cluster": 0.18}, {"member": "F", "note": "Its own record lists a doubt. Earlier steps left its group in a pit, and the value includes the relief of any strain there. Its layer is crowded, and the value includes that strain or its relief.", "r²SCAN+rVV10": -0.9, "HSE06-D3(BJ)": -0.6, "rev-vdW-DF2": -1.29, "RPBE": -0.86, "ωB97M-V on a cluster": -0.57}], "agreement": {"margin": 0.03, "all methods but RPBE and ωB97M-V on a cluster": {"on_each_member's_sign": {"agree": 1, "disagree": 1, "too_close_to_tell": 1}, "on_each_pair's_order": {"agree": 3, "disagree": 0}}, "all methods": {"on_each_member's_sign": {"agree": 1, "disagree": 2}, "on_each_pair's_order": {"agree": 3, "disagree": 0}}, "HSE06-D3(BJ) against r²SCAN+rVV10": {"on_each_member's_sign": {"agree": 1, "disagree": 0, "too_close_to_tell": 2}, "on_each_pair's_order": {"agree": 3, "disagree": 0}, "mean_difference": 0.213, "mean_absolute_difference_as_percent_of_the_mean_size": 58.2, "mean_absolute_difference_in_changes_between_members_as_percent_of_their_mean_size": 15.6}, "rev-vdW-DF2 against r²SCAN+rVV10": {"on_each_member's_sign": {"agree": 2, "disagree": 0, "too_close_to_tell": 1}, "on_each_pair's_order": {"agree": 3, "disagree": 0}, "mean_difference": -0.303, "mean_absolute_difference_as_percent_of_the_mean_size": 82.7, "mean_absolute_difference_in_changes_between_members_as_percent_of_their_mean_size": 15.6}, "RPBE against r²SCAN+rVV10": {"on_each_member's_sign": {"agree": 1, "disagree": 0, "too_close_to_tell": 2}, "on_each_pair's_order": {"agree": 3, "disagree": 0}, "mean_difference": 0.153, "mean_absolute_difference_as_percent_of_the_mean_size": 41.8, "mean_absolute_difference_in_changes_between_members_as_percent_of_their_mean_size": 18.9}, "ωB97M-V on a cluster against r²SCAN+rVV10": {"on_each_member's_sign": {"agree": 1, "disagree": 1, "too_close_to_tell": 1}, "on_each_pair's_order": {"agree": 3, "disagree": 0}, "mean_difference": 0.377, "mean_absolute_difference_as_percent_of_the_mean_size": 102.7, "mean_absolute_difference_in_changes_between_members_as_percent_of_their_mean_size": 10.0}}}, {"quantity": "the adsorption energy, in eV", "methods_and_checks": ["Plane-wave PAW DFT on slabs in the DFT code, with no zero-point terms. A learned potential proposed the structures, r²SCAN+rVV10 converged them, and any other method is a single point on those. For five abstractions of H from silanes and germane by H or Br atoms in the gas, whose measured activation energies are 0.03 to 0.22 eV, r²SCAN+rVV10 and HSE06-D3(BJ) gave no barrier, and CCSD(T) on r²SCAN+rVV10's paths was 67% too low, so all missed our mark. The highest step of one atom's removal didn't predict the measured activation energies of eight whole etches of Si and SiO₂, and missed our mark. Three of those, all by halogens or their atoms, had a stage for which no path to a stable product was found, and the other five were off by 0.8 eV on average (about 80%). RPBE has no dispersion term, so can put a state that dispersion binds, as it does a large adsorbed molecule, far too high. The methods' agreement is therefore also counted without it. A value “on a cluster” is a hybrid's on the slab, corrected to the named method on a cluster that is cut from it, and so isn't independent of that hybrid's."], "members": [{"member": "Br", "note": "Its own record lists a doubt. Earlier steps left its group in a pit, and the value includes the relief of any strain there. Its layer is crowded, and the value includes that strain or its relief.", "r²SCAN+rVV10": -0.5, "HSE06-D3(BJ)": -0.44, "rev-vdW-DF2": -0.61, "RPBE": -0.26, "ωB97M-V on a cluster": -0.28}, {"member": "Cl", "note": "Its own record lists a doubt. Earlier steps left its group in a pit, and the value includes the relief of any strain there. Its layer is crowded, and the value includes that strain or its relief.", "r²SCAN+rVV10": -0.61, "HSE06-D3(BJ)": -0.51, "rev-vdW-DF2": -0.76, "RPBE": -0.42, "ωB97M-V on a cluster": -0.36}, {"member": "F", "note": "Its own record lists a doubt. Earlier steps left its group in a pit, and the value includes the relief of any strain there. Its layer is crowded, and the value includes that strain or its relief.", "r²SCAN+rVV10": -0.96, "HSE06-D3(BJ)": -0.72, "rev-vdW-DF2": -1.3, "RPBE": -0.94, "ωB97M-V on a cluster": -0.66}], "agreement": {"margin": 0.03, "all methods but RPBE and ωB97M-V on a cluster": {"on_each_member's_sign": {"agree": 3, "disagree": 0}, "on_each_pair's_order": {"agree": 3, "disagree": 0}}, "all methods": {"on_each_member's_sign": {"agree": 3, "disagree": 0}, "on_each_pair's_order": {"agree": 3, "disagree": 0}}, "HSE06-D3(BJ) against r²SCAN+rVV10": {"on_each_member's_sign": {"agree": 3, "disagree": 0}, "on_each_pair's_order": {"agree": 3, "disagree": 0}, "mean_difference": 0.133, "mean_absolute_difference_as_percent_of_the_mean_size": 19.3, "mean_absolute_difference_in_changes_between_members_as_percent_of_their_mean_size": 39.1}, "rev-vdW-DF2 against r²SCAN+rVV10": {"on_each_member's_sign": {"agree": 3, "disagree": 0}, "on_each_pair's_order": {"agree": 3, "disagree": 0}, "mean_difference": -0.2, "mean_absolute_difference_as_percent_of_the_mean_size": 29.0, "mean_absolute_difference_in_changes_between_members_as_percent_of_their_mean_size": 50.0}, "RPBE against r²SCAN+rVV10": {"on_each_member's_sign": {"agree": 3, "disagree": 0}, "on_each_pair's_order": {"agree": 3, "disagree": 0}, "mean_difference": 0.15, "mean_absolute_difference_as_percent_of_the_mean_size": 21.7, "mean_absolute_difference_in_changes_between_members_as_percent_of_their_mean_size": 47.8}, "ωB97M-V on a cluster against r²SCAN+rVV10": {"on_each_member's_sign": {"agree": 3, "disagree": 0}, "on_each_pair's_order": {"agree": 3, "disagree": 0}, "mean_difference": 0.257, "mean_absolute_difference_as_percent_of_the_mean_size": 37.2, "mean_absolute_difference_in_changes_between_members_as_percent_of_their_mean_size": 17.4}}}, {"quantity": "the reaction energy, in eV", "methods_and_checks": ["Plane-wave PAW DFT on slabs in the DFT code, with no zero-point terms. A learned potential proposed the structures, r²SCAN+rVV10 converged them, and any other method is a single point on those. For five abstractions of H from silanes and germane by H or Br atoms in the gas, whose measured activation energies are 0.03 to 0.22 eV, r²SCAN+rVV10 and HSE06-D3(BJ) gave no barrier, and CCSD(T) on r²SCAN+rVV10's paths was 67% too low, so all missed our mark. The highest step of one atom's removal didn't predict the measured activation energies of eight whole etches of Si and SiO₂, and missed our mark. Three of those, all by halogens or their atoms, had a stage for which no path to a stable product was found, and the other five were off by 0.8 eV on average (about 80%). RPBE has no dispersion term, so can put a state that dispersion binds, as it does a large adsorbed molecule, far too high. The methods' agreement is therefore also counted without it. A value “on a cluster” is a hybrid's on the slab, corrected to the named method on a cluster that is cut from it, and so isn't independent of that hybrid's."], "members": [{"member": "Br", "note": "Its own record lists a doubt. Earlier steps left its group in a pit, and the value includes the relief of any strain there. Its layer is crowded, and the value includes that strain or its relief.", "r²SCAN+rVV10": -3.45, "HSE06-D3(BJ)": -3.09, "rev-vdW-DF2": -3.37, "RPBE": -5.33, "ωB97M-V on a cluster": -3.14}, {"member": "Cl", "note": "Its own record lists a doubt. Earlier steps left its group in a pit, and the value includes the relief of any strain there. Its layer is crowded, and the value includes that strain or its relief.", "r²SCAN+rVV10": -3.92, "HSE06-D3(BJ)": -3.56, "rev-vdW-DF2": -3.85, "RPBE": -5.82, "ωB97M-V on a cluster": -3.72}, {"member": "F", "note": "Its own record lists a doubt. Earlier steps left its group in a pit, and the value includes the relief of any strain there. Its layer is crowded, and the value includes that strain or its relief.", "r²SCAN+rVV10": -5.24, "HSE06-D3(BJ)": -4.75, "rev-vdW-DF2": -5.34, "RPBE": -7.2, "ωB97M-V on a cluster": -5.05}], "agreement": {"margin": 0.03, "all methods but RPBE and ωB97M-V on a cluster": {"on_each_member's_sign": {"agree": 3, "disagree": 0}, "on_each_pair's_order": {"agree": 3, "disagree": 0}}, "all methods": {"on_each_member's_sign": {"agree": 3, "disagree": 0}, "on_each_pair's_order": {"agree": 3, "disagree": 0}}, "HSE06-D3(BJ) against r²SCAN+rVV10": {"on_each_member's_sign": {"agree": 3, "disagree": 0}, "on_each_pair's_order": {"agree": 3, "disagree": 0}, "mean_difference": 0.403, "mean_absolute_difference_as_percent_of_the_mean_size": 9.6, "mean_absolute_difference_in_changes_between_members_as_percent_of_their_mean_size": 7.3}, "rev-vdW-DF2 against r²SCAN+rVV10": {"on_each_member's_sign": {"agree": 3, "disagree": 0}, "on_each_pair's_order": {"agree": 3, "disagree": 0}, "mean_difference": 0.0167, "mean_absolute_difference_as_percent_of_the_mean_size": 2.0, "mean_absolute_difference_in_changes_between_members_as_percent_of_their_mean_size": 10.1}, "RPBE against r²SCAN+rVV10": {"on_each_member's_sign": {"agree": 3, "disagree": 0}, "on_each_pair's_order": {"agree": 3, "disagree": 0}, "mean_difference": -1.91, "mean_absolute_difference_as_percent_of_the_mean_size": 45.5, "mean_absolute_difference_in_changes_between_members_as_percent_of_their_mean_size": 4.5}, "ωB97M-V on a cluster against r²SCAN+rVV10": {"on_each_member's_sign": {"agree": 3, "disagree": 0}, "on_each_pair's_order": {"agree": 3, "disagree": 0}, "mean_difference": 0.233, "mean_absolute_difference_as_percent_of_the_mean_size": 5.6, "mean_absolute_difference_in_changes_between_members_as_percent_of_their_mean_size": 6.7}}}]}